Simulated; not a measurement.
{"formula": "Mg2MnPuO6", "space_group": "R3", "property": "refractive index and optical absorption", "method": {"name": "r²SCAN+U by independent particles, moved to HSE06's gap, without excitons, local fields, phonons or spin–orbit coupling", "program": "dft", "known_error": "We have no test on magnets, and in our tests on 54 other crystals with direct gaps over 1.2 eV, it missed the refractive index measured below the gap by 3% on average."}, "notes": ["Spin–orbit coupling, which is left out, splits a partly filled f shell, and may change the gap and this spectrum markedly.", "The onsets share the error of HSE06's gap. We have no test on such magnets, and in our tests on four magnetic dioxides of actinides HSE06 missed the measured gap by 0.3 eV on average.", "Coordinates of k are in the reciprocal axes of the conventional cell.", "The remaining notes are on the crystal's structure and ground state.", "A partly filled 5f shell has several states in r²SCAN, and a calculation can end in one that is up to 0.1 eV per atom above the lowest, with another gap and another ranking of the magnetic orders.", "r²SCAN puts the filled 5f levels of plutonium too high and the empty ones too low, so the real gap may be much wider than r²SCAN's, as it was by 1.5 to 2 eV in our tests of three dioxides.", "With spin–orbit coupling a gap in r²SCAN+U is usually too narrow, so it needn't be nearer the real one than the gap without.", "r²SCAN+U can choose the wrong magnetic order, or give one to a crystal that really has none."], "caution": "Some of these results are doubtful; see the notes after them.", "structure": {"cell": {"a": 5.225, "c": 14.184}, "sites": [["Mg", "3a", 0, 0, 0], ["Mg", "3a", 0, 0, 0.5109], ["Mn", "3a", 0, 0, 0.2066], ["Pu", "3a", 0, 0, 0.717], ["O", "9b", -0.0235, 0.6697, 0.6091], ["O", "9b", 0.0436, 0.3897, 0.7855]], "relaxed_in": "r²SCAN+U (U = 1.7 eV on Mn)", "starting_structure": "a calculated one from the Alexandria database"}, "values": {"refractive_index_at_long_wavelengths": 2.36, "electronic_permittivity": 5.57, "refractive_index_at_589_nm": 2.64, "refractive_index_at_589_nm_by_polarisation": {"across c": 2.59, "along c": 2.75}, "birefringence_at_long_wavelengths": 0.102, "birefringence_at_589_nm": 0.166, "abbe_number": null, "onset_of_direct_absorption_at_1_per_μm_eV": 2.61, "onset_above_band_gap_eV": 0.08, "onset_of_direct_absorption_at_10_per_μm_eV": 2.65, "direct_absorption_at_589_nm_per_μm": 0, "efficiency_of_an_ideal_solar_cell_0.5_μm_thick_by_direct_absorption_percent": 10.0}, "ground_state": {"method": "r²SCAN+U", "program": "dft", "energy_above_hull_meV_per_atom": 159, "magnetic_order": "ferromagnetic"}, "notes_on_the_results": {"notes": ["Every transition is moved up by 1.82 eV, which makes the least direct gap 2.61 eV, as in HSE06. The band gap in HSE06 is 2.53 eV, and without phonons nothing is absorbed between the two.", "The transition across r²SCAN+U's least direct gap, at a point near k = (0, 0, 0.42), is weak: its Kane energy 2|p|²/m is 0.13 eV, as a mean over polarisations (0.19 across c and 0.00 along c). No transition at that point up to 3.0 eV higher has a mean Kane energy of 1 eV. But absorption is strong just above that gap, so the transition across the least direct gap doesn't describe the edge.", "The polarisations' onsets lie close together: their spread, from where one reaches 1 per μm to where all do, is 0.01 eV.", "Up to 10 eV, the mean ε₂, smoothed by 0.1 eV, has peaks of 7.4 at 3.0 eV and 6.1 at 6.6 eV.", "The mean index rises by 0.5433 from 656 to 486 nm, for an Abbe number of 3.0, which doesn't count, since the crystal absorbs at or near those wavelengths.", "Sunlight (AM1.5G) offers 5.8 mA/cm² above the band gap of 2.53 eV, of which a film 500 nm thick on a mirror, with no reflection at its front, absorbs 4.9 by direct transitions. With only the radiative loss of a perfect absorber with that gap, a film's efficiency would be 10.0%. That is as uncertain as the absorption near the edge.", "The shift exceeds the gap that it corrects, so the strength of the absorption near the edge is uncertain. Where that absorption is strong, the index is uncertain too, even at long wavelengths. In a magnet one shift for all transitions is crude, and those within an ion's own shell, which colour many such crystals, are missing. With Pu, spin–orbit coupling could lower the edge by anything from almost nothing to about 1.2 eV, and no value from this spectrum is corrected for that. If p, d or f levels of Pu form a band edge, spin–orbit coupling mixes them, which can brighten a weak or forbidden transition, though not one that parity forbids. r²SCAN+U misplaces the f levels of Pu, so the transitions from or to them are unreliable.", "The remaining notes are on the crystal's structure and ground state.", "The ground state's moments on plutonium are the spins alone, without the orbital moments that spin–orbit coupling brings. The real moments on plutonium, and their order, may be quite different, or they may vanish."]}, "run_times": {"this_property": ["HSE06 single point with band energies, 2 runs (10 atoms, 4×4×4 k-mesh, bands at 3 k-points, spin-polarised): 1.8 to 1.9 min each on 16 vCPUs (Intel Xeon).", "PBEsol+U single point, 2 runs (10 atoms, 25 k-points, spin-polarised): 8 to 10 s each on 4 vCPUs (Intel Xeon).", "PBEsol+U search for the lowest filling of the orbitals (10 atoms, 25 k-points, spin-polarised, light settings): 39 s on 4 vCPUs (Intel Xeon).", "r²SCAN+U single point with independent-particle optics, 2 runs (10 atoms, 8×8×8 k-mesh, spin-polarised): 73 s (1 k-point for the optics, 30 empty bands) and 6.7 min (44 empty bands, k·p interpolation between the k-points) on 16 vCPUs (Intel Xeon).", "Together these used 3.2 vCPU-hours."]}}